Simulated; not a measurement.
{"material": "amorphous Fe₇₆B₁₆Co₈", "nominal_atomic_percent": {"B": 16.0, "Co": 8.0, "Fe": 76.0}, "how_its_cells_were_made": "The learned potential PET-OMat-S 1.0 cooled 4 melts of about 100 atoms (starting temperature 2500 to 3000 K) at 70 to 83 K/ps, with its pressure corrected to DFT's, to 45% of their starting temperature, and then to 300 K in a few ps. VASP, in r²SCAN at one k-point, with collinear spin from a ferromagnetic start, then relaxed each glass's atoms and volume at 0 K. So fast a quench leaves more disorder than a real glass has, and the composition may really crystallise or unmix.", "cell": "Number 2 of 4. One cell's values scatter about the glass's.", "atoms_in_the_cell": {"B": 16, "Co": 8, "Fe": 76}, "structure": {"method": "A learned potential's quench, relaxed in r²SCAN by VASP.", "cubic_cell_side_angstrom": 10.265, "positions_angstrom": {"B": [[7.35, 5.18, 4.22], [6.8, 3.84, 8.13], [1.85, 5.88, 1.16], [4.0, 6.82, 7.83], [6.17, 0.18, 8.61], [9.88, 9.61, 3.84], [5.67, 2.59, 1.51], [2.52, 1.59, 7.38], [7.14, 0.69, 3.33], [9.45, 2.14, 5.61], [3.49, 9.59, 4.87], [0.77, 6.6, 3.94], [6.47, 5.51, 0.71], [2.49, 0.63, 2.2], [9.81, 1.5, 1.6], [1.19, 9.06, 10.17]], "Co": [[1.35, 5.68, 5.7], [1.92, 4.08, 2.07], [5.84, 8.29, 8.53], [10.03, 3.96, 6.37], [7.94, 2.71, 6.87], [7.89, 4.04, 0.28], [5.4, 0.51, 2.04], [8.97, 4.13, 8.45]], "Fe": [[8.11, 7.83, 6.65], [2.98, 8.36, 9.03], [0.09, 5.8, 2.15], [4.86, 4.72, 7.92], [8.07, 10.25, 7.7], [1.52, 2.19, 0.59], [5.66, 3.55, 5.85], [5.47, 10.05, 4.32], [1.4, 7.81, 2.23], [5.3, 1.25, 10.15], [5.32, 5.25, 4.2], [3.02, 10.23, 0.4], [0.56, 4.62, 10.18], [9.6, 8.19, 0.77], [7.07, 5.87, 8.71], [1.9, 7.42, 7.12], [1.38, 2.05, 5.55], [0.64, 4.11, 4.1], [8.59, 9.95, 2.11], [6.08, 9.68, 6.6], [9.83, 0.08, 5.84], [5.63, 2.08, 7.74], [4.99, 8.89, 0.45], [3.34, 3.56, 4.14], [5.81, 6.81, 6.62], [9.47, 3.56, 2.07], [7.62, 1.81, 1.52], [2.41, 5.41, 8.2], [1.32, 2.06, 3.04], [1.04, 6.96, 9.77], [2.85, 5.99, 3.26], [4.75, 7.7, 4.45], [2.33, 7.85, 4.74], [7.11, 7.18, 4.51], [7.0, 7.52, 0.49], [9.29, 7.82, 3.2], [0.69, 10.08, 1.79], [3.44, 2.45, 9.12], [4.54, 4.52, 1.9], [3.12, 3.5, 6.63], [2.01, 9.96, 6.55], [6.8, 4.1, 2.37], [5.6, 3.7, 10.01], [1.53, 0.61, 8.96], [0.22, 8.93, 8.04], [3.5, 1.15, 3.81], [9.92, 1.58, 7.72], [9.68, 2.5, 10.01], [7.89, 6.14, 2.36], [8.92, 6.02, 0.05], [4.88, 6.36, 9.74], [4.01, 8.54, 6.61], [9.35, 1.34, 3.72], [4.18, 1.25, 5.99], [4.07, 0.11, 8.3], [7.63, 5.14, 6.42], [1.53, 10.07, 4.09], [8.23, 3.39, 4.36], [3.29, 7.23, 0.95], [5.64, 2.35, 3.63], [9.57, 0.18, 9.97], [7.26, 9.88, 0.05], [7.57, 1.94, 9.15], [7.09, 1.31, 5.39], [7.96, 9.45, 4.62], [6.57, 8.77, 2.58], [9.9, 6.2, 7.68], [9.23, 5.83, 4.78], [8.47, 8.08, 8.95], [1.27, 3.25, 8.26], [3.62, 9.05, 2.7], [3.07, 4.53, 0.01], [5.33, 6.76, 2.18], [0.04, 8.03, 5.47], [3.65, 2.31, 1.57], [3.67, 5.86, 5.89]]}}, "density": {"method": "The volume that VASP's r²SCAN gave after the learned potential's quench.", "known_error": "Against 31 measured amorphous metals it was 3% high on average, and its root-mean-square error in a change was 9%.", "g_per_cm3": 7.51}}